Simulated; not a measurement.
{"step": "SiH2F2* → SiH2F* + F*", "face": "tetragonal MoSi₂(112)", "about": "Part of a network of reactions for the thermal atomic layer deposition of MoSi2 on itself. The slab was cut from the crystal at rev-vdW-DF2's lattice (a = 3.215, c = 7.867 Å), and is 8.3 Å thick, with its lowest 57% of atoms held and Si outermost. In rev-vdW-DF2 it had the lowest surface energy of 19 endings of 9 low-index faces that aren't polar, each in its smallest cell, at chemical potentials midway between those of the film's equilibria with its two neighbouring solids. In rev-vdW-DF2's tests of this slab with Cl, CO and an adatom, a finer k-mesh than the energies' moved an energy of adsorption by up to 0.02 eV (1.8%), a wider cell (where the site was the same) by 0.03 eV (2.3%), and more held layers by 0.09 eV (7.4%), where the percentages are of those energies' mean size. Its outer atoms shift off their symmetric places, in patterns that lie within 0.02 eV a cell of one another. The film is taken to be this form of the crystal, though it may grow in another, or be amorphous.", "method": "Plane-wave PAW DFT in our DFT code. rev-vdW-DF2 made the structures and vibrations, from starts that learned potentials proposed, and r²SCAN+rVV10, optB88-vdW and RPBE are single points on those structures. optB88-vdW is close kin to rev-vdW-DF2, so their agreement shows little, and RPBE has no dispersion, so it binds large fragments too weakly. A star marks what is adsorbed. Each fragment is alone in its cell on a clean face, where a film that grows is crowded and rough. Energies are electronic, with no zero-point energy unless they say so. The slab is Mo24Si60, with its lowest 48 atoms held, in a cell of 1.24 nm² by 25 Å, with a dipole correction. Its k-mesh is 2×2 shifted for structures and 3×3 for energies, which are extrapolated from a Gaussian smearing of 0.2 eV. Each energy had a search for lower electronic states. rev-vdW-DF2's also tested for a magnet, and the other methods have spin only where it found one. Wavenumbers are with the slab held still, so by the reduced mass the stretch of a bond to one of its atoms is too low, by up to about half where that atom is much the lighter. Reactants and products are each at their lowest found, and apart, from runs that aren't among those timed here. For a metal complex that any cycle doses, a whole silane, H2, O2, O3 and N2O, that is only among the forms in which it lands from the gas. Free molecules and solids were relaxed in rev-vdW-DF2 too, in cells and meshes of their own, and each method has one cutoff for them and the slab. Atoms count as bonded within 1.22 times the sum of their covalent radii plus 0.1 Å, and hollows of different stacking aren't told apart.", "search": "The learned potential PET-MAD began 18 scans and 40 guesses with the bonds half made, and refined the lowest, which it also tried at 24 other places. Another learned potential climbed from 32 copies of the lowest tops. DFT tried 3 of the lowest paths, and a lower one may exist. Moves between sites and conformers are taken to be faster than the step. One calculator jumped between all these structures, which is the likely cause of any warning on its trajectory's energy.", "known_errors": ["Against 15 barriers of small molecules on Ru, Rh, Ir and NiAl, derived from measurements (three are those of functionals that match molecular beams, one of them RPBE), the mean absolute error was 0.41 eV (46% of the mean size) in rev-vdW-DF2, 0.50 (55%) in r²SCAN+rVV10, 0.35 (39%) in optB88-vdW and 0.16 (18%) in RPBE. On average rev-vdW-DF2 put the 7 from the gas 0.56 eV (77%) too low, the 5 splittings on the surface 0.29 eV (31%) too low and the 3 recombinations 0.28 eV (22%) too high. In rev-vdW-DF2, 29 differences between them of over 0.2 eV (0.87 on average) were 58% off, and 86% had the right sign. So rev-vdW-DF2 missed our pass mark (0.2 eV and 25%, with differences under 50% off and 85% right in sign). RPBE met it. Trends between faces are barely tested. No measured case had a halogen, a precursor or a large ligand, or was on Mo or a silicide.", "A random 162 steps were searched again on PET-MAD alone, about three times as hard and from another seed. In rev-vdW-DF2 its top was over 0.1 eV lower (about 14% of a typical barrier) in 24, and that much higher in 11. Only 10 of the lower ones were converged saddles that lead to the products, and those were at most 0.5 eV lower.", "As a test of the program alone, VASP made r²SCAN+rVV10 single points on the same structures for 1099 steps of smaller fragments without spin. Its barriers differed from our DFT code's by a mean 0.004 eV (0.6% of their mean size), and by at most 0.03."], "outcome": "The top is a saddle that was converged on DFT's forces, with a negative curvature along its mode. DFT relaxations from its two sides gave the structures before and after it. Those could stop at 0.05 eV/Å, so either may be a shelf and no true minimum.", "top_above_the_reactants_eV": {"rev-vdW-DF2": 0.75, "r²SCAN+rVV10": 0.78, "optB88-vdW": 0.81, "RPBE": 0.98, "range": "0.23 eV, 28% of their mean size (0.06 eV without RPBE)"}, "top_above_the_free_molecule_eV": {"rev-vdW-DF2": 0.5, "r²SCAN+rVV10": 0.51, "optB88-vdW": 0.51, "RPBE": 1.07, "range": "0.57 eV, 88% of their mean size (0.01 eV without RPBE)", "signs": "agree"}, "reaction_energy_eV": {"rev-vdW-DF2": -0.88, "r²SCAN+rVV10": -1.01, "optB88-vdW": -0.88, "RPBE": -0.89, "range": "0.13 eV, 14% of their mean size (0.13 eV without RPBE)", "signs": "agree"}, "rates": {"about": "By transition-state theory, at kT/h over the highest in free energy of the top and the two sides, with no tunnelling, diffusion or count of equivalent paths. Where two fragments meet, a constant is per site, and is to be multiplied by both coverages. The adsorbate's atoms vibrate harmonically on a rigid slab, with imaginary modes and those under 50 cm⁻¹ raised to that, which understates the entropy of what is loosely bound.", "°C": [200, 300, 400], "forward": {"rev-vdW-DF2_zero_point_change_to_the_top_eV": -0.04, "rev-vdW-DF2_prefactor_over_the_top_at_300_°C_per_s": "2.6e+11", "log10_rate_constant_per_s": {"rev-vdW-DF2": [3.8, 5.2, 6.1], "r²SCAN+rVV10": [3.5, 4.9, 5.9], "optB88-vdW": [3.2, 4.6, 5.7], "RPBE": [1.3, 3.1, 4.4], "range": [2.5, 2.1, 1.7], "range_without_RPBE": [0.6, 0.6, 0.4]}}, "backward": {"rev-vdW-DF2_zero_point_change_to_the_top_eV": -0.01, "rev-vdW-DF2_prefactor_over_the_top_at_300_°C_per_s": "2.2e+12", "log10_rate_constant_per_s": {"rev-vdW-DF2": [-5.0, -2.0, 0.2], "r²SCAN+rVV10": [-6.7, -3.3, -1.0], "optB88-vdW": [-5.6, -2.5, -0.3], "RPBE": [-7.5, -4.1, -1.6], "range": [2.5, 2.1, 1.8], "range_without_RPBE": [1.7, 1.3, 1.2]}}, "from_the_gas": {"about": "Of an ideal gas that is trapped at every collision, and then either leaves or takes this step, on 15 sites a nm².", "collisions_per_site_and_s_at_10_Pa": [9800.0, 8900.0, 8200.0], "log10_chance_per_collision": {"rev-vdW-DF2": [-9.1, -8.0, -7.2], "r²SCAN+rVV10": [-9.2, -8.1, -7.3], "optB88-vdW": [-9.1, -8.1, -7.3], "RPBE": [-15.2, -13.0, -11.5], "range": [6.1, 5.0, 4.3], "range_without_RPBE": [0.1, 0.1, 0.1]}}}, "in_rev-vdW-DF2": {"apart": {"SiH2F2*": "no bond to the slab", "F*": "F to 1 Si", "SiH2F*": "Si to 1 Si"}, "along_the_path": {"before": {"eV_against_the_top_on_the_structures_mesh": -0.77, "parting_Si2–F5_Å": 1.6, "bonded": "no bond to the slab"}, "top": {"eV_against_the_top_on_the_structures_mesh": 0.0, "parting_Si2–F5_Å": 1.81, "bonded": "Si to 1 Si; F to 1 Si"}, "after": {"eV_against_the_top_on_the_structures_mesh": -0.9, "parting_Si2–F5_Å": 3.42, "bonded": "Si to 1 Si; F to 1 Si"}}, "at_the_top": {"bonds_to_the_slab_Å": {"Si2–Si(s)": [2.86], "F5–Si(s)": [1.91]}, "own_bonds_Å": {"F1–Si2": 1.61, "Si2–H3": 1.48, "Si2–H4": 1.5, "Si2–F5": 1.81}, "bader_charge_e": -0.35, "bader_charges_e": {"F1": -0.85, "Si2": 2.7, "H3": -0.65, "H4": -0.63, "F5": -0.92}, "work_function_eV": {"clean": 4.58, "with_it": 4.74}, "largest_move_of_a_slab_atom_Å": 0.11, "wavenumbers_cm-1": "182i 42 58 88 127 217 305 378 589 677 805 835 954 2043 2207", "structure_Å": "F1 0.00 0.00 3.18; Si2 0.00 -1.23 2.15; H3 0.29 -2.52 2.82; H4 -1.42 -1.23 1.66; F5 1.76 -0.96 1.77; Si(s) -0.26 -0.09 -0.46; Si(s) 2.42 -1.02 -0.02"}}, "notes": ["SiH2F2* is taken as it lands from the gas, with no full bond from its Si to the slab. A form with one may be much lower, and may be the one in which it lands on another face."], "run_times": ["a search for a fragment's poses with the learned potential PET-MAD (89 atoms): 289 s on 16 vCPUs (AMD EPYC).", "a search for a step's saddles with the learned potential PET-MAD (89 atoms): 1,151 s on 16 vCPUs (AMD EPYC).", "rev-vdW-DF2 search for a saddle and its ends in our DFT code, with the learned potential PET-MAD choosing the steps, 2 runs (89 atoms): 527 to 651 s each on 16 vCPUs (AMD EPYC).", "rev-vdW-DF2 relaxation of a slab in our DFT code (84 atoms): 23 s on 16 vCPUs (AMD EPYC).", "rev-vdW-DF2 single point on a slab in our DFT code, with a search for lower electronic states, 3 runs (84 to 89 atoms): 16 to 186 s each on 16 vCPUs (AMD EPYC).", "r²SCAN+rVV10 single point on a slab in our DFT code, with a search for lower electronic states, 2 runs (84 to 89 atoms): 91 to 92 s each on 16 vCPUs (AMD EPYC).", "optB88-vdW single point on a slab in our DFT code, with a search for lower electronic states, 2 runs (84 to 89 atoms): 29 to 43 s each on 16 vCPUs (AMD EPYC).", "RPBE single point on a slab in our DFT code, with a search for lower electronic states, 2 runs (84 to 89 atoms): 27 to 41 s each on 16 vCPUs (AMD EPYC).", "searches for saddles and their ends with a learned potential, and not DFT (89 atoms): 27 s on one shared H100.", "rev-vdW-DF2 force constants of an adsorbate by finite differences in our DFT code (89 atoms): 424 s on 16 vCPUs (Intel Xeon)."]}